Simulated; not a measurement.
{"formula": "Fr2S3", "space_group": "Cmc2_1", "property": "electric field gradients and quadrupole couplings", "method": {"name": "r²SCAN+rVV10", "program": "dft", "known_error": "In our tests on 74 crystals, 83 quadrupole couplings of various elements lay typically 10% from the measured ones, and within 25% four times in five, though small ones can be far off."}, "notes": ["The gradients are for atoms at rest. Vzz is the tensor's principal value of largest size. A coupling is the size of eQVzz/h, for the isotope's tabulated quadrupole moment Q (Stone, IAEA, INDC(NDS)-0833, 2021). A site's number counts its element's sites in the structure's order.", "We haven't compared a gradient at Fr1 and Fr2 with measurement, so the known error doesn't cover it.", "The values leave out spin–orbit coupling.", "The remaining notes are on the crystal's structure and ground state.", "Nearly all the compounds of Fr from which the hull is built are copies of like elements' compounds, so a missing competing phase is likelier than usual.", "The gap in r²SCAN+rVV10 is typically 20 to 30% too narrow, by our tests."], "caution": "Some of these results are doubtful; see the notes after them.", "values": {"sites": {"Fr1": {"Vzz_1e21_V_per_m2": 5.22, "asymmetry": 0.99}, "Fr2": {"Vzz_1e21_V_per_m2": -14.3, "asymmetry": 0.61}, "S1": {"Vzz_1e21_V_per_m2": -28.2, "asymmetry": 0.5, "Vzz_axis": "at 90° to its shortest bond (to S)", "isotope": "33S", "quadrupole_coupling_size_MHz": 47.4, "highest_NQR_line_MHz": 24.6}, "S2": {"Vzz_1e21_V_per_m2": 26.8, "asymmetry": 0.09, "Vzz_axis": "towards a neighbouring S", "isotope": "33S", "quadrupole_coupling_size_MHz": 45.0, "highest_NQR_line_MHz": 22.5}}}, "structure": {"cell": {"a": 7.681, "b": 11.291, "c": 8.092}, "sites": [["Fr", "4a", 0, 0.0686, 0], ["Fr", "4a", 0, 0.3998, 0.2241], ["S", "4a", 0, 0.2924, 0.6951], ["S", "8b", 0.2189, 0.3321, 0.8377]], "relaxed_in": "r²SCAN+rVV10", "starting_structure": "a guess, made by putting other elements into another crystal's structure, with its cell estimated from like compounds, by learned potentials and a fit to DFT's volumes"}, "ground_state": {"method": "r²SCAN+rVV10", "program": "dft", "energy_above_hull_meV_per_atom": 0, "magnetic_order": "none"}, "notes_on_the_results": {"notes": ["By Löwdin's projections, S1's p orbital along the axis of Vzz holds 1.92 electrons, and the two across it 1.15 each on average; S2's p orbital along the axis of Vzz holds 1.06 electrons, and the two across it 1.86 each on average. These counts move charge from anions to cations, so they compare only between sites with like neighbours, and to about 0.03 electron. In our tests such counts followed large changes of a gradient, but not always those of about 10%.", "Where the asymmetry is near 1, Vzz's sign and axis say little."]}, "run_times": {"this_property": ["r²SCAN+rVV10 single point with electric field gradients (10 atoms, 128 k-points): 71 s on 4 vCPUs (Intel Xeon).", "r²SCAN+rVV10 single point (10 atoms, 128 k-points): 81 s on 4 vCPUs (Intel Xeon).", "Together these used 10 vCPU-minutes."]}}